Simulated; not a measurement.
{"formula": "Nb7B4C4", "space_group": "Immm", "property": "electron–phonon coupling and superconductivity", "method": {"name": "Harmonic phonons and their coupling to the electrons by linear response in r²SCAN, without spin–orbit coupling, and then the isotropic Eliashberg equations, with an assumed μ* of 0.13, the conventional value (arXiv:cond-mat/9604124), which we take at the phonons' root mean square energy", "program": "dft", "known_error": "In our tests on 39 superconductors it gave 0.3 to 5.5 times the measured transition temperature, and typically 1.3 times, on 20 its λ was typically 1.5 times the value inferred from experiment, and a few metals that hardly superconduct, or don't, got transitions of up to 12 K."}, "notes": ["The mesh of phonons stands for a supercell 16 Å wide. The electrons' smearing of 0.4 eV, with which the phonons were calculated, can hide a weak charge-density wave. For the sums over the Fermi surface, the phonons and their coupling were interpolated onto a much denser mesh.", "Our own script gets the gap at 0 K, which is Δ and not 2Δ, from the isotropic transition by Mitrović's fit, the coherence length from that gap, and the penetration depth from λ and the plasma energy, as means over directions for a crystal without defects."], "caution": "Some of these results are doubtful; see the notes after them.", "values": {"electron_phonon_coupling_lambda": 0.4, "lambda_by_the_element_that_moves": {"Nb": 0.3, "B": 0.04, "C": 0.06}, "three_lowest_branches_share_of_lambda_percent": 28, "most_strongly_coupled_share_of_the_zone_that_gives_half_of_lambda_percent": 32, "superconducting_temperature_K": 0.52, "superconducting_temperature_at_other_mu_star_K": {"0.10": 1.2, "0.16": 0.18}, "superconducting_temperature_anisotropic_K": 3.5, "superconducting_temperature_by_mcmillans_formula_K": 0.61, "superconducting_temperature_by_allen_and_dynes_formula_K": 0.62, "superconducting_gap_meV": 0.079, "gap_spread_percent": 240, "london_penetration_depth_nm": 61, "coherence_length_nm": 1100, "sommerfeld_coefficient_with_phonon_enhancement_mJ_per_K2_per_mol_of_formula_units": 9.5, "states_of_both_spins_at_fermi_level_per_eV_per_atom": 0.19, "plasma_energy_eV": 3.8, "root_mean_square_fermi_speed_1e6_m_per_s": 0.57, "coupling_weighted_logarithmic_mean_phonon_energy_meV": 29, "coupling_weighted_root_mean_square_phonon_energy_meV": 41, "lambda_times_mean_square_phonon_energy_meV2": 670, "phonon_energy_below_which_half_of_lambda_lies_meV": 25, "highest_phonon_energy_meV": 92}, "structure": {"cell": {"a": 3.148, "b": 3.225, "c": 32.293}, "sites": [["Nb", "2a", 0, 0, 0], ["Nb", "4j", 0.5, 0, 0.0816], ["Nb", "4j", 0.5, 0, 0.2142], ["Nb", "4j", 0.5, 0, 0.3527], ["B", "4i", 0, 0, 0.4717], ["B", "4j", 0.5, 0, 0.4424], ["C", "4j", 0.5, 0, 0.1473], ["C", "4j", 0.5, 0, 0.2848]], "relaxed_in": "r²SCAN", "starting_structure": "a measured one from the Crystallography Open Database"}, "ground_state": {"method": "r²SCAN", "program": "dft", "energy_above_hull_meV_per_atom": 0, "magnetic_order": "none"}, "notes_on_the_results": {"notes": ["The anisotropic transition temperature is from equations that let the gap vary over the Fermi surface, and follow the density of states away from the Fermi level. At a quarter of that temperature, the middle 90% of the states at the Fermi level have gaps of 0.01 to 0.63 meV, a spread of 242% of their mean.", "With an eighth of the points on the mesh for the Fermi surface, λ comes out within 1%, and the transition within 0.1 K. The full mesh's density of states is within 3% of the converged one. The phonons' own mesh wasn't refined. The phonons were calculated directly at none of the wavevectors that would double the primitive cell, so an instability there could be missed.", "A run warned that the anisotropic equations gave gaps of both signs. An assumed μ* can then stand for too little repulsion, so their transition temperature may be too high.", "The anisotropic transition temperature is over three times the isotropic one. It and the gaps' spread may rest on the coupling between a few states, which the mesh may not resolve."]}, "run_times": {"this_property": ["r²SCAN single point, 2 runs (15 atoms): 7 s (49 k-points) and 96 s (512 k-points) on 4 vCPUs.", "r²SCAN relaxation (15 atoms, 240 k-points, 5 steps): 20 s on 4 vCPUs (Intel Xeon Platinum 8488C).", "r²SCAN DFPT electron–phonon coupling with its ground state, Boltzmann resistivity and Eliashberg equations (15 atoms, 200 k-points, 25-point q-mesh, 5,400-point fine k- and q-mesh): 2.2 h on 60 vCPUs (AMD EPYC).", "Together these used 131 vCPU-hours."]}}